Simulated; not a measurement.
{"formula": "PbBrF", "space_group": "P4/nmm", "property": "elastic stiffness", "method": {"name": "r²SCAN, from the stresses under strains of about 1% with the atoms relaxed, at 0 K", "program": "dft", "known_error": "In our tests of r²SCAN on semiconductors and insulators without moments, the bulk modulus was typically 6% from the measured one (167 crystals), and the shear modulus 4%, mostly too high (57)."}, "notes": ["The constants are the independent ones, in Voigt's notation, with x along a and y in the plane of a and b.", "The first three moduli are a polycrystal's, as Hill's means of Reuss's and Voigt's bounds, and they give the sound speeds and the Debye temperature. The hydrostatic bulk modulus is a single crystal's, in the limit of zero pressure. The minimum conductivity is Cahill's estimate of what vibrations alone would carry in the same solid fully disordered, at high temperature, and isn't the crystal's.", "An elastically stable crystal can still have unstable vibrations.", "The values leave out spin–orbit coupling.", "The remaining notes are on the crystal's structure and ground state.", "Without spin–orbit coupling, the gap in r²SCAN of a halide of Tl or Pb is typically about 10% too narrow.", "With spin–orbit coupling a gap in r²SCAN is usually too narrow, so it needn't be nearer the real one than the gap without."], "structure": {"origin_choice": 2, "cell": {"a": 4.177, "c": 7.746}, "sites": [["Pb", "2c", 0.25, 0.25, 0.1886], ["Br", "2c", 0.25, 0.25, 0.6535], ["F", "2a", 0.75, 0.25, 0]], "relaxed_in": "r²SCAN", "starting_structure": "a measured one from the Crystallography Open Database"}, "values": {"bulk_modulus_GPa": 38.5, "shear_modulus_GPa": 17.1, "young_modulus_GPa": 44.7, "poisson_ratio": 0.31, "elastically_stable": true, "elastic_constants_GPa": {"C11": 78.0, "C12": 39.2, "C13": 32.4, "C33": 32.9, "C44": 19.8, "C66": 29.2}, "density_g_per_cm3": 7.52, "hydrostatic_bulk_modulus_GPa": 32.8, "bulk_modulus_bounds_GPa": [32.8, 44.1], "shear_modulus_bounds_GPa": [14.8, 19.4], "universal_anisotropy_index": 1.9, "bulk_over_shear_modulus": 2.25, "young_moduli_along_x_y_z_GPa": [44.9, 44.9, 15.0], "linear_compressibilities_along_x_y_z_per_TPa": [0.28, 0.28, 29.8], "longitudinal_sound_speed_km_per_s": 2.85, "transverse_sound_speed_km_per_s": 1.51, "mean_sound_speed_km_per_s": 1.69, "debye_temperature_K": 178, "minimum_lattice_thermal_conductivity_W_per_m_K": 0.41}, "ground_state": {"method": "r²SCAN", "program": "dft", "energy_above_hull_meV_per_atom": 0, "magnetic_order": "none"}, "run_times": {"this_property": ["r²SCAN relaxation in a fixed cell for the elastic constants, 5 runs (6 atoms, 128 k-points): from 6 s (1 step) to 18 s (6 steps) on 4 vCPUs (AMD EPYC), summing to 64 s."]}}